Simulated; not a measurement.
{"formula": "FeCoAl", "space_group": "P3m1", "property": "surface energy and work function", "of": {"face": "(1 0 -1 0)", "terminations": ["CoAl, with FeCo at 1.16 Å beneath it as cut", "FeAl, with FeCo at 1.16 Å beneath it as cut"]}, "method": {"name": "r²SCAN on a slab", "program": "dft", "known_error": "In our r²SCAN tests on four faces of Fe and Ni, work functions were 0.25 to 1.0 eV too low, and Fe's mean surface energy matched measurement; other magnets' are untested."}, "notes": ["Those differ slightly, which adds to the error of any difference between the runs, and can by itself fail a check.", "The slab was started in the crystal's magnetic order, and no other was tried at the face.", "The surface stress is rough: in our test on one face of a metal, it went from 0.8 to 1.9 N/m with the mesh and the thickness.", "The moments are sizes, for each element's outermost atoms, however deep those lie. Each is within a sphere whose radius is about 0.4 of its atom's shortest bond, so a change in that bond at the face changes the value by that alone.", "The cut breaks 19.9 Co–Al (2.45 to 2.49 Å), 19.9 Fe–Al (2.46 to 2.88 Å), 19.9 Fe–Co (2.44 to 2.84 Å), 10.0 Al–Al (2.87 Å), 5.0 Co–Co (2.90 Å) and 5.0 Fe–Fe (2.47 Å) bonds per nm², for the two new faces together.", "The slab's two sides differ, so its energy and stress are their means, and any pair of numbers is in the order of the terminations.", "The slab is bare and stoichiometric. A learned potential (PET-OMat) chose its cut and starting positions, from which r²SCAN relaxed it, with its middle held. A reconstruction may have been missed, and no other thickness was tried.", "The remaining notes are on the crystal's structure and ground state.", "r²SCAN puts the magnetic metals Cr, Fe and Co too low in energy beside many of their compounds, so one that has been made can seem unstable, most of all where that element is among its competing phases.", "r²SCAN can give a metal moments that are too large, or that the real one lacks, and can choose the wrong order."], "structure": {"cell": {"a": 4.013, "c": 5.002}, "sites": [["Fe", "1a", 0, 0, 0], ["Fe", "1b", "1/3", "2/3", 0.1736], ["Co", "1a", 0, 0, 0.4982], ["Co", "1c", "2/3", "1/3", 0.846], ["Al", "1b", "1/3", "2/3", 0.6793], ["Al", "1c", "2/3", "1/3", 0.3414]], "relaxed_in": "r²SCAN", "starting_structure": "a calculated one from the Alexandria database", "slab": {"atoms": 18, "thickness_A": 10.4, "surface_cell": {"a": 4.01, "b": 5.0, "gamma": 90.0}}}, "values": {"mean_surface_energy_J_per_m2": 2.4, "work_function_eV": [4.44, 4.19], "mean_tensile_surface_stress_averaged_over_directions_N_per_m": 2.4, "outer_atoms_move_out_from_slab_middle_A": [{"Co": -0.16, "Al": 0.02}, {"Fe": -0.03, "Al": -0.01}], "moment_within_spheres_of_topmost_atoms_μB": [{"Co": 1.7, "Fe": 2.86}, {"Co": 1.47, "Fe": 2.88}], "their_moment_within_spheres_in_the_crystal_μB": [{"Co": 1.23, "Fe": 2.81}, {"Co": 1.02, "Fe": 2.27}]}, "ground_state": {"method": "r²SCAN", "program": "dft", "energy_above_hull_meV_per_atom": 81, "magnetic_order": "ferromagnetic"}, "notes_on_the_results": {"notes": ["Another cut of this face gives 2.5 J/m², as the mean of its two sides."]}, "run_times": {"this_property": ["The learned potential PET-OMat, first guess at the structure, which DFT may not use (6 atoms): 7 s on 4 vCPUs (Intel Xeon).", "The learned potential PET-OMat, screening and relaxations of candidate slabs, 4 runs (at most 96 atoms): from 26 s (1 face) to 2.9 min (14 faces) on 16 vCPUs (AMD EPYC), summing to 4.7 min.", "r²SCAN relaxation in a fixed cell, 3 runs (spin-polarised, cell with vacuum, 7 steps): from 71 s (18 atoms, 72 k-points) to 5.3 min (36 atoms, 48 k-points) on 16 vCPUs, summing to 9.2 min.", "r²SCAN single point, 3 runs (spin-polarised): from 60 s (12 atoms, 1,456 k-points) to 2.6 min (36 atoms, 88 k-points, cell with vacuum) on 16 vCPUs (AMD EPYC), summing to 6.2 min.", "r²SCAN single point (18 atoms, 154 k-points, spin-polarised, cell with vacuum): 5 s on one H100 GPU.", "r²SCAN single point, 2 runs (6 atoms, spin-polarised): 11 min (2,904 k-points) and 23 min (2,926 k-points) on 4 vCPUs.", "r²SCAN relaxation in a fixed cell, 2 runs (spin-polarised, cell with vacuum): 21 s (18 atoms, 81 k-points, 4 steps) and 5.1 min (36 atoms, 40 k-points, 7 steps) on 16 vCPUs (AMD EPYC).", "r²SCAN single point, 4 runs (spin-polarised): from 17 s (6 atoms, 2,548 k-points) to 3.8 min (36 atoms, 77 k-points, cell with vacuum) on 16 vCPUs (AMD EPYC), summing to 6.2 min.", "Together these used 11 vCPU-hours and 5 s of an H100.", "These runs were for 5 cuts of its faces together."]}}